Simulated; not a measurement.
{"formula": "Ni4PtCu4", "space_group": "I4/mmm", "property": "Bader charges", "method": {"name": "r²SCAN, with Bader's analysis of the density", "program": "our DFT code", "known_error": "In our tests on over 100 crystals, our DFT code's and VASP's mean charges of an element differed by 0.01 e in the median, and by about 0.3 e at most, in perchlorates, where our DFT code's match a calculation with all the electrons."}, "notes": ["A Bader charge is not an oxidation state: in a salt it's usually smaller, and in an alloy it also counts how the atoms share the space.", "Our own script averages the atoms' charges, and gives any maximum of the density on a bond between two like atoms of a non-metal or metalloid to those atoms.", "Electrons between the atoms, as in an electride, count as an atom's unless the density has a maximum there.", "The values leave out spin–orbit coupling."], "caution": "The crystal's structure or ground state is in some doubt; see the notes after the results.", "values": {"mean_charges_e": {"Ni": 0.08, "Pt": -0.67, "Cu": 0.09}, "mean_basin_volumes_Å3": {"Ni": 10.8, "Pt": 16.7, "Cu": 10.8}}, "structure": {"cell": {"a": 7.608, "c": 3.57}, "sites": [["Ni", "8h", 0.3295, 0.3295, 0], ["Pt", "2a", 0, 0, 0], ["Cu", "8i", 0.336, 0, 0]], "relaxed_in": "r²SCAN", "starting_structure": "a calculated one from the Alexandria database"}, "ground_state": {"method": "r²SCAN", "program": "our DFT code", "energy_above_hull_meV_per_atom": 81, "magnetic_order": "antiferromagnetic"}, "notes_on_the_results": {"notes": ["The remaining notes are on the crystal's structure and ground state.", "DFT often gives a metal weak moments that the real one lacks, so this one's may not be real.", "In its magnetic order, a distortion shifts atoms by up to 0.01 Å, which is averaged out in the structure that is given."]}, "run_times": {"this_property": ["Our DFT code, r²SCAN single point with Bader charges (18 atoms, 648 k-points, spin-polarised): 2.7 min on 16 vCPUs (AMD EPYC)."]}}